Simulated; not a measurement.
{"formula": "Cs4Pr3BiS8", "space_group": "R-3m", "property": "relaxed structure and formation energy", "method": {"name": "r²SCAN+rVV10", "program": "our DFT code"}, "notes": ["A learned potential took the relaxation's first steps, and DFT finished it. No distortion of lower symmetry was looked for, except any that an order of spins or orbitals brings, so the crystal may be unstable against one.", "The values with spin–orbit coupling rest on a further run, with no atom moved. All the others leave it out. In our tests on four compounds of Pb, formation energies lay 0.12 eV per atom below measured enthalpies on average without the coupling, and 0.03 below with it.", "The hull is built from a list of measured and predicted phases of these elements, in the same method. Most of those were relaxed by a learned potential and then loosely by DFT, which in a few left the potential's cell as it was.", "A label such as Cs1 counts that element's sites, in the structure's order.", "The formation energy is relative to bcc Cs, double hcp Pr, rhombohedral Bi and orthorhombic S₈.", "Our list of phases has no other structure of this formula, so none was compared.", "Pr is calculated as trivalent, with its 4f electrons held in the core, so their moment and levels are left out. Its PAW file is pslibrary's, regenerated with an added f projector that was set by agreement with VASP.", "Holding 4f in the core leaves false steps in formation energy from one lanthanide to the next. The energy above the hull mostly cancels these steps. A frozen 4f shell overstates the lanthanides' contraction. In our r²SCAN tests against measured cells, insulators' volumes were typically 2% too large with Pr or Nd and 1 to 2% too small with Dy to Tm, against 0.5% too large with Y, La or Lu.", "The gap in r²SCAN+rVV10 is usually too narrow, but the 4f levels that are left out, above all Pr's and Tb's, can really lie inside a wide gap, and make the real one narrower still.", "Its values with spin–orbit coupling are our DFT code's without it, plus the changes that VASP finds in r²SCAN, since our DFT code can't add it with our PAW files that hold 4f electrons in the core."], "caution": "Some of these results are doubtful; see the notes after them.", "structure": {"cell": {"a": 8.447, "c": 24.158}, "sites": [["Cs", "3a", 0, 0, 0], ["Cs", "9e", 0.5, 0, 0], ["Pr", "9d", 0.5, 0, 0.5], ["Bi", "3b", 0, 0, 0.5], ["S", "6c", 0, 0, 0.2301], ["S", "18h", 0.1655, 0.8345, 0.5634]], "relaxed_in": "r²SCAN+rVV10", "before_relaxation": {"source": "a calculated one from the Alexandria database", "space_group": "R-3m", "cell": {"a": 8.543, "c": 24.287}, "sites": [["Cs", "3a", 0, 0, 0], ["Cs", "9e", 0.5, 0, 0], ["Pr", "9d", 0.5, 0, 0.5], ["Bi", "3b", 0, 0, 0.5], ["S", "6c", 0, 0, 0.2292], ["S", "18h", 0.1658, 0.8342, 0.5627]]}}, "values": {"formation_energy_eV_per_atom": -1.824, "energy_above_hull_meV_per_atom": 1, "band_gap_eV": 2.42, "density_g_per_cm3": 4.74, "volume_Å3_per_atom": 31.1, "magnetic_order_without_4f_moments": "none", "formation_energy_with_spin_orbit_eV_per_atom": -1.803, "band_gap_with_spin_orbit_eV": 2.4, "dimensions_of_bonding": 3, "is_polar": false, "nearest_neighbours_Å": {"Bi–S": 2.87, "Pr–S": 2.88, "Cs–S": 3.48}, "neighbours": {"Cs1": "6 S at 3.50 Å", "Cs2": "6 S (4 at 3.48 and 2 at 3.49 Å)", "Pr": "6 S (2 at 2.88 and 4 at 2.89 Å) [PrS₆ octahedron, angles 85 to 95°]", "Bi": "6 S at 2.87 Å [BiS₆ octahedron, angles 86 to 94°]", "S1": "3 Pr at 2.88 Å and 3 Cs at 3.49 Å", "S2": "1 Bi at 2.87 Å, 2 Pr at 2.89 Å and 3 Cs (2 at 3.48 and 1 at 3.50 Å)"}, "lowest_mixture_of_other_formulas": [{"formula": "CsPrS2", "space_group": "P6_3/mmc", "share_of_atoms": 0.75, "formation_energy_eV_per_atom": -2.123, "structure_is_from": "the Materials Project"}, {"formula": "CsBiS2", "space_group": "R-3m", "share_of_atoms": 0.25, "formation_energy_eV_per_atom": -0.935, "structure_is_by_analogy": true}], "energy_above_that_mixture_meV_per_atom": 1}, "notes_on_the_results": {"notes": ["Through its 6 S, Pr shares edges with 4 Pr and 2 Bi. Through its 6 S, Bi shares edges with 6 Pr. That count leaves out Cs.", "No moments survive from a start with parallel spins.", "Whether the band gap is direct is left open, since the calculated cell is nearly 4 copies of a smaller one, whose bands it folds together.", "In VASP's r²SCAN, the gap with spin–orbit coupling is 2.45 eV, against 2.48 eV without it."], "on_the_method": {"known_error": "On compounds with a large volume per atom in our tests, it missed measured formation enthalpies by 0.06 eV per atom and volumes by 1.7% on average. Its competing phases and elements may have used any of our builds. Put on one zero, their energies agreed within 0.13 meV per atom in nine of ten, but about one magnetic run in fifty ended in another state."}}, "run_times": {"relaxation_and_ground_state": ["The learned potential PET-OMat, first guess at the structure, which DFT may not use (16 atoms): 12 s on 4 vCPUs (AMD EPYC).", "Our DFT code, r²SCAN+rVV10 single point (16 atoms, 25 k-points, spin-polarised): 25 s on 4 vCPUs (Intel Xeon).", "Our DFT code, r²SCAN+rVV10 single point (16 atoms, 108 k-points): 9 s on 16 vCPUs (Intel Xeon).", "Our DFT code, r²SCAN+rVV10 relaxation (16 atoms, 25 k-points, 4 steps): 9 s on 16 vCPUs (Intel Xeon).", "Our DFT code, r²SCAN+rVV10 single point with band energies, 2 runs (16 atoms, 25 k-points): 9 s (bands at 29 k-points) and 16 s (bands at 17 k-points) on 16 vCPUs (Intel Xeon)."]}}